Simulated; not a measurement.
{"formula": "GeSe2", "space_group": "P2_1/c", "property": "band gap", "method": {"name": "HSE06, without phonons or spin–orbit coupling, but for the values that name the coupling", "program": "dft", "known_error": "In our tests on 150 semiconductors to which it gave 1 to 4 eV, HSE06 missed the measured gap by 0.3 eV on average, and was up to about 1 eV too narrow in ionic ones."}, "notes": ["The remaining notes are on the crystal's structure and ground state.", "A real form can lie above another if it is made at high pressure or temperature. DFT can also misrank two forms, as r²SCAN puts rutile above anatase, and hcp Co above bcc."], "caution": "The crystal's structure or ground state is in some doubt; see the notes after the results.", "values": {"band_gap_eV": 2.44, "gap_type": "direct", "valence_top_at": "Γ", "conduction_bottom_at": "Γ", "least_direct_gap_eV": 2.44, "band_gap_with_spin_orbit_eV": 2.4}, "measured": ["Measured: band gap 2.5 eV (crystalline).", "Measured: band gap 2.74 eV (at an unstated temperature)."], "structure": {"cell": {"a": 7.035, "b": 16.937, "c": 11.844, "beta": 90.84}, "sites": [["Ge", "4e", 0.1708, 0.1492, 0.2772], ["Ge", "4e", 0.1592, 0.5005, 0.2994], ["Ge", "4e", 0.342, 0.1537, 0.7216], ["Ge", "4e", 0.326, 0.6903, 0.2269], ["Se", "4e", 0.0824, 0.6605, 0.0948], ["Se", "4e", 0.1585, 0.2449, 0.1334], ["Se", "4e", 0.174, 0.0223, 0.1927], ["Se", "4e", 0.2296, 0.116, 0.9019], ["Se", "4e", 0.2774, 0.0358, 0.6195], ["Se", "4e", 0.326, 0.6775, 0.791], ["Se", "4e", 0.3278, 0.6071, 0.3863], ["Se", "4e", 0.4259, 0.1705, 0.4034]], "relaxed_in": "r²SCAN+rVV10", "starting_structure": "a calculated one from the Materials Project"}, "ground_state": {"method": "r²SCAN+rVV10", "program": "dft", "energy_above_hull_meV_per_atom": 9, "band_gap_eV": 1.85, "magnetic_order": "none"}, "notes_on_the_results": {"notes": ["The gap with spin–orbit coupling is HSE06's, less the 0.04 eV that the coupling takes from the gap in r²SCAN on this structure.", "The remaining notes are on the crystal's structure and ground state.", "The crystal lies 9 meV per atom above another structure of this formula, one from the Materials Project in space group I-42d, whose strongest bonds, judged by their lengths, form a three-dimensional network."]}, "run_times": {"this_property": ["HSE06 single point with band energies (48 atoms, 4 k-points, bands at 2 k-points): 80 s on 32 vCPUs (AMD EPYC).", "r²SCAN single point (48 atoms, 8 k-points): 43 s on 4 vCPUs (AMD EPYC 9R45).", "r²SCAN single point (48 atoms, 36 k-points): 36 s on 16 vCPUs (AMD EPYC).", "r²SCAN single point with band energies, 3 runs (48 atoms, 8 k-points): from 37 s (bands at 10 k-points) to 62 s (bands at 27 k-points) on 16 vCPUs (Intel Xeon), summing to 2.5 min.", "r²SCAN+SOC single point with band energies (48 atoms, 8 k-points, with a search for the band edges over many further k-points): 2.8 min on 16 vCPUs (AMD EPYC).", "Together these used 2.3 vCPU-hours.", "Of these, the runs added for a study of the band edges with spin–orbit coupling (methods run: r²SCAN, r²SCAN+SOC) used 96 vCPU-minutes.", "A calculation may also rest on runs that weren't added for it."]}}